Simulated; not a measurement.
{"formula": "C6H4N2O6", "space_group": "P2_1/c", "property": "band gap", "method": {"name": "HSE06, without phonons or spin–orbit coupling, but for the values that name the coupling", "program": "dft", "known_error": ""}, "notes": ["HSE06's band edges were sought on its k-mesh, at points where the ground state's bands lie at or near their edges, and where its own levels pointed to a narrower gap. So a place that symmetry doesn't fix is usually taken from those bands, and is only rough.", "Coordinates of k are in the reciprocal axes of the conventional cell."], "values": {"band_gap_eV": 3.22, "gap_type": "direct", "valence_top_at": "near k = (0, 0.48, 0)", "conduction_bottom_at": "near k = (0, 0.48, 0)", "least_direct_gap_eV": 3.22, "band_gap_with_spin_orbit_eV": 3.22}, "structure": {"cell": {"a": 11.614, "b": 4.879, "c": 12.196, "beta": 89.78}, "sites": [["C", "4e", 0.1335, 0.1564, 0.4661], ["C", "4e", 0.1723, 0.2031, 0.0577], ["C", "4e", 0.1994, 0.569, 0.926], ["C", "4e", 0.2754, 0.2293, 0.6083], ["C", "4e", 0.3002, 0.6455, 0.9775], ["C", "4e", 0.3385, 0.5003, 0.0675], ["H", "4e", 0.024, 0.1279, 0.3535], ["H", "4e", 0.122, 0.0337, 0.0891], ["H", "4e", 0.35, 0.6842, 0.446], ["H", "4e", 0.3851, 0.1819, 0.2164], ["O", "4e", 0.0366, 0.2395, 0.4202], ["O", "4e", 0.0747, 0.6481, 0.7838], ["O", "4e", 0.2211, 0.5813, 0.3023], ["O", "4e", 0.3098, 0.1153, 0.1904], ["O", "4e", 0.4856, 0.0622, 0.6903], ["O", "4e", 0.4966, 0.7194, 0.5781], ["N", "4e", 0.1641, 0.722, 0.8324], ["N", "4e", 0.4458, 0.5802, 0.1144]], "relaxed_in": "r²SCAN+rVV10", "starting_structure": "a measured one from the Crystallography Open Database"}, "ground_state": {"method": "r²SCAN+rVV10", "program": "dft", "energy_above_hull_meV_per_atom": 518, "band_gap_eV": 2.37, "magnetic_order": "none"}, "notes_on_the_results": {"notes": ["Spin–orbit coupling doesn't change the gap in r²SCAN on this structure, and so is taken not to change HSE06's.", "The remaining notes are on the crystal's structure and ground state.", "Its volume ends 7% smaller than in the measured structure from which it began. The calculation leaves out thermal and zero-point expansion."]}, "run_times": {"this_property": ["HSE06 single point with band energies (72 atoms, 12 k-points, bands at 6 k-points): 43 s on 32 vCPUs (Intel Xeon).", "r²SCAN single point, 2 runs (72 atoms): 11 s (12 k-points) and 32 s (72 k-points) on 16 vCPUs (Intel Xeon).", "r²SCAN single point with band energies, 2 runs (72 atoms, 12 k-points): 21 s (bands at 27 k-points) and 29 s (bands at 59 k-points) on 16 vCPUs (Intel Xeon).", "r²SCAN+SOC single point with band energies (72 atoms, 12 k-points, with a search for the band edges over many further k-points): 47 s on 16 vCPUs (Intel Xeon).", "Together these used 60 vCPU-minutes.", "Of these, the runs added for a study of the band edges with spin–orbit coupling (methods run: r²SCAN, r²SCAN+SOC) used 37 vCPU-minutes.", "A calculation may also rest on runs that weren't added for it."]}}